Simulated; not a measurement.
{"formula": "NbFeSi", "space_group": "Pnma", "property": "magnetic ground state among collinear orders", "method": {"name": "r²SCAN", "program": "dft", "known_error": "On metals of V to Ni other than oxides and halides in our tests, it told rightly whether a magnet has a net moment or is an antiferromagnet in 82 of 96, made strong magnets' net moments 14% too large on average, and gave moments to 13 of 22 that have no magnetic order. Its competing phases and elements may have used any of our builds. Put on one zero, their energies agreed within 0.13 meV per atom in nine of ten, but about one magnetic run in fifty ended in another state."}, "notes": ["The moments are spins alone, and a site's is that within a sphere whose radius is about 0.4 of its atom's shortest bond.", "Plain r²SCAN's moments in the antiferromagnetic metals that we tested were about right where the measured ones are large, but 1 to 2 μB too high where those are about 2 μB or less. Plain r²SCAN also gives moments, small or large, to many metals that have no magnetic order."], "caution": "Some of these results are doubtful; see the notes after them.", "structure": {"cell": {"a": 6.33, "b": 3.517, "c": 7.475}, "sites": [["Nb", "4c", 0.0342, 0.25, 0.1677], ["Fe", "4c", 0.1355, 0.25, 0.5623], ["Si", "4c", 0.2654, 0.25, 0.8683]], "relaxed_in": "r²SCAN", "starting_structure": "a calculated one from the Materials Project"}, "values": {"magnetic_order": "antiferromagnetic", "kind_of_order_is_decided_in_this_method": true, "net_moment_μB_per_formula_unit": 0.0, "site_moments_μB": {"Fe": [2.35, -2.35]}, "list_of_orders": [{"order": "the ground state's order (spins opposed in none of the Fe–Fe pairs at 2.63 Å and all at 4.23 Å)", "energy_meV_per_magnetic_atom": -73}, {"order": "spins opposed in none of the Fe–Fe pairs at 2.63 Å and half at 4.23 Å", "energy_meV_per_magnetic_atom": -49}, {"order": "parallel spins", "energy_meV_per_magnetic_atom": 0}, {"order": "spins opposed in half of the Fe–Fe pairs at 2.63 Å and none at 4.23 Å", "energy_meV_per_magnetic_atom": 25}, {"order": "spins opposed in all of the Fe–Fe pairs at 2.63 Å and all at 4.23 Å", "energy_meV_per_magnetic_atom": 25}]}, "ground_state": {"method": "r²SCAN", "program": "dft", "energy_above_hull_meV_per_atom": 0}, "notes_on_the_results": {"notes": ["By their coarse meshes of k-points, the list's energies can be several meV off.", "Learned potentials relaxed some other structures of this formula and put them higher, and DFT didn't calculate them, so one may still be lower.", "Spins are parallel out to 3.52 Å, and opposed in all of the Fe–Fe pairs at 4.23 Å and in all at 4.38 Å. The spins form (100) layers 1.4 to 1.7 Å apart, two up and two down.", "This is the lowest state found from 25 collinear starts. The list's distances and energies, per Fe, are from rougher runs with fewer k-points, on one structure close to the final one. With the two compared states relaxed and with the full k-points, this state lies 66 meV per Fe below parallel spins. The list leaves out further states, from +127 up."]}}